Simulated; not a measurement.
{"formula": "GaVO3", "space_group": "Cmcm", "property": "refractive index and optical absorption", "method": {"name": "r²SCAN+U by independent particles, moved to HSE06's gap, without excitons, local fields, phonons or spin–orbit coupling", "program": "dft", "known_error": "We have no test on magnets, and in our tests on 54 other crystals with direct gaps over 1.2 eV, it missed the refractive index measured below the gap by 3% on average."}, "notes": ["In a magnet one shift for all transitions is crude, and those within an ion's own shell, which colour many such crystals, are missing.", "The onsets share the error of HSE06's gap. In our tests on seven magnetic oxides of Ti or V, HSE06's gap was 0.9 to 2.2 eV wider than the measured one.", "The remaining notes are on the crystal's structure and ground state.", "In our tests on oxides, the gap in r²SCAN with a U missed measured ones by 0.5 eV on average, and was about as often too wide as too narrow.", "r²SCAN+U can choose the wrong magnetic order, or give one to a crystal that really has none."], "caution": "Some of these results are doubtful; see the notes after them.", "values": {"refractive_index_at_long_wavelengths": 2.07, "electronic_permittivity": 4.29, "refractive_index_at_589_nm": 2.12, "refractive_index_at_589_nm_by_polarisation": {"along a": 2.1, "along b": 2.17, "along c": 2.09}, "birefringence_at_long_wavelengths": 0.071, "birefringence_at_589_nm": 0.079, "abbe_number": 31, "onset_of_direct_absorption_at_1_per_μm_eV": 3.84, "onset_above_band_gap_eV": 0.34, "onset_of_direct_absorption_at_10_per_μm_eV": 5.18, "direct_absorption_at_589_nm_per_μm": 0, "efficiency_of_an_ideal_solar_cell_0.5_μm_thick_by_direct_absorption_percent": 0.2}, "structure": {"cell": {"a": 3.088, "b": 12.163, "c": 5.375}, "sites": [["Ga", "4c", 0, 0.0618, 0.25], ["V", "4c", 0, 0.3102, 0.25], ["O", "4c", 0, 0.4791, 0.25], ["O", "8f", 0, 0.169, 0.0056]], "relaxed_in": "r²SCAN+U (U = 1 eV on V)", "starting_structure": "a calculated one from the Alexandria database"}, "ground_state": {"method": "r²SCAN+U", "program": "dft", "energy_above_hull_meV_per_atom": 74, "magnetic_order": "antiferromagnetic"}, "notes_on_the_results": {"notes": ["Every transition is moved up by 1.45 eV, which makes the least direct gap 3.70 eV, as in HSE06. The band gap in HSE06 is 3.50 eV, and without phonons nothing is absorbed between the two.", "The transition across r²SCAN+U's least direct gap is forbidden or nearly so: its Kane energy 2|p|²/m is under 0.01 eV. No transition at that point up to 3.0 eV higher has a mean Kane energy of 1 eV.", "Some polarisation reaches 1 per μm at 3.78 eV, and at 4.39 eV all of them do, a spread of 0.60 eV. By axis, it is first reached at 3.92 eV along a, 3.78 eV along b and 3.86 eV along c. In between, the strongest absorption falls back to 1.8 per μm, at 4.04 eV.", "Up to 11 eV, the mean ε₂, smoothed, has a peak of 6.7 at 8.7 eV.", "The order of its spins splits polarisations that the given structure makes alike, so the spread of the onsets is unsure, and the birefringence may owe something to that order.", "The remaining notes are on the crystal's structure and ground state.", "The crystal lies 74 meV per atom above another structure of this formula, one from our own calculations in space group C2/c."]}, "run_times": {"this_property": ["HSE06 single point with band energies (20 atoms, 48 k-points, bands at 7 k-points, spin-polarised): 76 s on 16 vCPUs (AMD EPYC).", "r²SCAN+U single point with independent-particle optics, 2 runs (20 atoms, 210 k-points, spin-polarised): 70 s (1 k-point for the optics, 47 empty bands) and 32 min (70 empty bands) on 16 vCPUs (AMD EPYC).", "Together these used 9.2 vCPU-hours."]}}